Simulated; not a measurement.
{"formula": "SiO2", "space_group": "P3_221", "property": "point defect", "of": {"defect": "Zn on Si's site"}, "method": {"name": "DD-RSH-CAM supercell at one k-point, with the atoms relaxed from where r²SCAN left them after a search in PBEsol, and corrected for its size, with r²SCAN's changes of energy in a larger supercell of 162 atoms", "program": "VASP 6.6.1, with our DFT code for the band gap and the permittivities, and pydefect 0.10.1 for the correction", "known_error": "This sort of defect wasn't checked systematically, but donors' levels deeper than 0.1 eV were 0.4 eV from measured ones on average, and anion vacancies' 0.2 eV; those tests had no larger supercell and no relaxation in the hybrid. This method failed a later check on impurities of many sorts, though it would have passed without the cases in Ge. It missed 6 of 24 measured levels, and we allowed at most a fifth. With each missed one put at a band edge, it was off by 19% of the gap on average, and a guess of mid-gap by 28%. That leaves out 82 more, which it hadn't settled or hadn't been run for. Of the 17 in hosts other than Ge it missed 3, and was off by 14%, against that guess's 25%."}, "notes": ["Charges from +4 to −2 were calculated, in a supercell of 72 atoms whose images lie 9.8 Å apart. There, at one mean-value k-point, away from Γ, VASP relaxed 40 defect structures with PBEsol, and then, with r²SCAN, the best at each charge that the defect held. A relaxation stops, often at its first step in the second functional, once it is predicted to gain under 4 meV more in the first or 8 meV in the second, and that gain is counted. One that runs out of steps may have up to 50 meV left. The size correction (after Kumagai and Oba) uses a static permittivity of 4.4 to 4.6 by axis.", "VASP then relaxed the perfect cell and eight of the defect's structures in DD-RSH-CAM, on the same lattice. The perfect cell's atoms moved by up to 0.12 Å, which gained 1.12 eV, and the defect's structures were given the same moves beforehand. The valence-band top is the perfect cell's highest level, moved by r²SCAN's step from its k-point to the true top. The gap of 10.94 eV is DD-RSH-CAM's by our DFT code on r²SCAN's structure, plus the 0.09 eV by which relaxing widened it at the cell's k-point. DD-RSH-CAM's share of exact exchange falls from 100% at short range to 42% at long range, which is the inverse of the crystal's electronic permittivity, and is half way between at 0.3 Å.", "In our tests on nine oxides of Zn, Cd or main-group metals, DD-RSH-CAM's gap was always wider than the measured one, by 0.7 eV on average. So this gap may be too wide, and levels may lie nearer one edge or both than is given.", "The remaining notes are on the crystal's structure and ground state.", "The gap in r²SCAN is typically 20 to 30% too narrow, by our tests."], "caution": "Some of these results are doubtful; see the notes after them.", "values": {"host_band_gap_eV": 10.94, "stable_charges": null, "transition_levels": [{"charges": "+3/+2", "above_valence_band_eV": null, "below_conduction_band_eV": null}, {"charges": "+2/+1", "above_valence_band_eV": null, "below_conduction_band_eV": null}, {"charges": "+1/0", "above_valence_band_eV": null, "below_conduction_band_eV": null}, {"charges": "0/-1", "above_valence_band_eV": null, "below_conduction_band_eV": null}, {"charges": "-1/-2", "above_valence_band_eV": 5.53, "below_conduction_band_eV": 5.42}], "capture_of_a_carrier": {"charge_before": -1, "captures": "electron", "zero_phonon_line_eV": 5.42, "relaxation_energy_eV": 1.71, "mean_phonon_energy_meV": 92, "huang_rhys_factor": 18.5, "classical_barrier_to_nonradiative_capture_eV": 2.01, "emission_peak_if_radiative_eV": 3.71, "emission_width_at_300_K_eV": 0.96}}, "structure": {"cell": {"a": 4.923, "c": 5.418}, "sites": [["Si", "3a", 0.4693, 0, "2/3"], ["O", "6c", 0.1448, 0.7315, 0.5483]], "relaxed_in": "r²SCAN", "starting_structure": "a measured one from the Crystallography Open Database"}, "ground_state": {"method": "r²SCAN", "program": "our DFT code", "energy_above_hull_meV_per_atom": 0, "magnetic_order": "none"}, "notes_on_the_results": {"notes": ["The study in r²SCAN has these doubts. At a charge of 0 the second hole comes out 3.05 eV less deep than the first, but from plain r²SCAN, which tends to spread such carriers. So that charge may well lie lower, and its energy and levels aren't settled. By this method a hole also traps itself in the perfect crystal, by 0.68 eV, so no more than the rest of its depth binds it to the defect. Whether a charge more positive than 0 is stable isn't known, since that turns on an energy that this method can't give. The hybrid started only from its structures, so a level beside a charge of 0 isn't settled here either.", "With r²SCAN, VASP also relaxed the states that are stable or nearly so in a larger supercell, of 162 atoms whose images lie 13.8 Å apart, and corrected them likewise. That changed their energies by +0.34 eV at +3, +0.20 eV at +2, +0.13 eV at +1, −0.04 eV at 0, −0.01 eV at −1 and +0.05 eV at −2. DD-RSH-CAM wasn't run in that cell, and its energies at those charges are given the same changes. A still larger cell might move a level by up to as much again, either way.", "As the Fermi level rises through the gap, the defect's charge seems to go from +3 to +2, then +1, then 0, then −1, then −2. (+3/+2) isn't settled, and came out 1.70 eV above the valence-band top and 9.24 eV below the conduction-band bottom. (+2/+1) isn't settled, and came out 3.41 eV above the valence-band top and 7.53 eV below the conduction-band bottom. (+1/0) isn't settled, and came out 3.51 eV above the valence-band top and 7.43 eV below the conduction-band bottom. (0/−1) isn't settled, and came out 4.23 eV above the valence-band top and 6.71 eV below the conduction-band bottom. (−1/−2) lies 5.53 eV above the valence-band top and 5.42 eV below the conduction-band bottom.", "Counting from the valence-band top, the study from r²SCAN's energies, in HSE06's gap of 7.8 eV, has (+2/0) at 1.18 eV; (0/−1) unsettled at 1.40 eV; (−1/−2) at 4.45 eV. That puts (+2/0) 6.60 eV and (−1/−2) 3.33 eV below HSE06's conduction-band bottom. That study's energy at a charge of −1 isn't plain r²SCAN's, whose self-interaction tends to spread a carrier. The trapped hole's energy is taken from its orbital, as calculated in the same structure without that carrier. Not all of that study's levels are settled.", "At a charge of −2, it has 4 O at 1.90 Å, where Si had 4 O at 1.59 Å. At a charge of −1, with one unpaired electron and 92% of the atoms' spin on one O, it has 4 O at 1.85 to 2.10 Å, where Si had 4 O at 1.59 Å. At a charge of 0, with two unpaired electrons and 91% of the atoms' spin on two O, it has 4 O at 1.80 to 2.06 Å, where Si had 4 O at 1.59 Å, and lies 0.4 Å off the site. At a charge of +1, with one unpaired electron and 80% of the atoms' spin on one O, it has 2 O at 1.75 Å, where Si had 4 O at 1.59 Å (of which 2 O are now 2.25 to 2.36 Å away), and lies 0.7 Å off the site, and one O atom has moved 2.1 Å off its site, and two O have formed a bond of 1.33 Å. At a charge of +2, with two unpaired electrons and 96% of the atoms' spin on two O, it has 3 O at 1.82 to 2.13 Å, where Si had 4 O at 1.59 Å (of which 2 O are now 3.19 to 3.31 Å away), and lies 2.0 Å off the site, and one O atom has moved 1.8 Å off its site, and two O have formed a bond of 1.19 Å.", "The defect's own relaxation in DD-RSH-CAM gained 1.32 eV at +3, 0.65 eV at +2, 0.61 eV at +1, 1.27 eV at 0, 1.09 eV at −1 and 0.14 eV at −2. With self-interaction taken out, the study in r²SCAN traps a hole 4.45 eV from the valence-band top, at a charge of −1. Methods can differ by half an eV or more on such a carrier, even on one structure.", "At a charge of −1 the defect can capture an electron from the conduction-band bottom, which frees 5.42 eV. The atoms then move, by 3.0 amu^½ Å in mass-weighted distance, and give 1.71 eV to phonons, so the emission peaks at 3.71 eV. Of that relaxation, 0.42 eV is the correction for the cell's size, mostly for the ions' polarisation beyond it. The motion and its forces are only those within the cell. By the forces that set off that motion, the phonons' mean energy is 92 meV, and so the Huang–Rhys factor is 19. That makes the band 0.94 eV wide at half its height in the cold, and 0.96 eV at 300 K. The two states' parabolas cross 2.0 eV up, which is the classical barrier to capture without light. Any error in DD-RSH-CAM's gap passes into these energies. Stiff modes rule the phonons' mean energy, so the Huang–Rhys factor is a lower bound. This hybrid's light wasn't checked against measurement.", "At a charge of +4 and 0 at least one starting structure didn't settle, or rearranged the whole cell, and is left out.", "These further numbers aren't settled. A state at a charge of +4 isn't counted, since in the hybrid even the atoms far from the defect moved a long way. If it is counted, then by DD-RSH-CAM's own states, at +4, +3, +2, +1, 0, −1 and −2, (+4/+2) lies 2.55 eV above the valence-band top.", "No charge more negative than −2 was calculated, so any level at which this Zn takes electrons into its own s shell is missing. Each charge's spin was chosen at a k-point that splits degenerate levels, and in PBEsol unless another came close there, so a higher one may be the true one. At a charge of +2 it has moved so far that it is really an interstitial beside a vacancy. Only the nearest neighbours are listed, so longer bonds may be left out.", "In r²SCAN another spin lay about as low at a charge of +2. The hybrid wasn't run with that spin, so such a charge may be more stable than it seems here.", "This defect has no settled list of stable charges in HSE06 or DD-RSH-CAM, so the functionals aren't compared on those, or on whether it has donor or acceptor levels. The one level that can be compared is (−1/−2): r²SCAN, HSE06 and DD-RSH-CAM put it 57%, 42% and 51% of the way up their gaps, and differ by 15% of the gap. Levels that aren't settled in r²SCAN, HSE06 or DD-RSH-CAM are left out of this comparison, and the functionals may differ more on those. These results aren't independent: each hybrid starts from r²SCAN's structures and spins and tries no other charge, and r²SCAN takes HSE06's band edges."]}, "run_times": {"this_property": ["Our DFT code, r²SCAN DFPT permittivity and Born charges with their ground state (9 atoms, 5×5×5 k-mesh, further k-points of its own for the field's response): 7 s on 4 vCPUs (AMD EPYC 9R45).", "Our DFT code, RPA@r²SCAN dielectric matrix at one q-point with its ground state (9 atoms, 9 k-points, 1,021 empty bands, 150 eV screening cutoff): 10 s on 16 vCPUs (AMD EPYC).", "Our DFT code, DD-RSH-CAM single point (9 atoms, 4×4×4 k-mesh): 12 s on 16 vCPUs (AMD EPYC).", "Our DFT code, DD-RSH-CAM's screened stand-in single point with band energies (9 atoms, 4×4×4 k-mesh, bands at 3 k-points): 17 s on 16 vCPUs (AMD EPYC).", "Our DFT code, r²SCAN single point (9 atoms, 5×5×5 k-mesh): 3 s on 4 vCPUs (AMD EPYC).", "Our DFT code, HSE06 single point with band energies (9 atoms, 4×4×4 k-mesh, bands at 3 k-points): 11 s on 16 vCPUs (AMD EPYC).", "Our DFT code, r²SCAN single point with band energies (9 atoms, 180 k-points, bands at 4 k-points): 4 s on 4 vCPUs (AMD EPYC).", "Our DFT code, r²SCAN DFPT Γ-point phonons, permittivity and Born charges with their ground state (9 atoms, 5×5×5 k-mesh, further k-points of its own for the field's response): 11 s on 16 vCPUs (AMD EPYC).", "pydefect, finite-size charge corrections, 63 runs: 2 to 5 s each on 4 vCPUs, summing to 2.5 min.", "Its runs, timed or not, include those on the perfect crystal, and the semilocal search for the defect's structures."]}}